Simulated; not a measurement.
{"formula": "ErNiNpO6", "space_group": "P-31c", "property": "magnetic ground state among collinear orders", "method": {"name": "r²SCAN+U (U = 2.4 eV on Ni)", "program": "our DFT code", "known_error": "On oxides and halides with a U in our tests, it told rightly whether a magnet has a net moment or is an antiferromagnet in 158 of 184, missed measured ordered moments by 0.3 μB on average, and gave an order to 10 of 11 that really have none."}, "notes": ["The moments are spins alone, and a site's is that within a sphere whose radius is about 0.4 of its atom's shortest bond.", "The values with spin–orbit coupling rest on a further run, with no atom moved and the spins started along c. All the others leave it out. That run, and the one without it on the same k-points, are VASP's in r²SCAN+U, since our DFT code can't add it with our PAW files that hold 4f electrons in the core. VASP's hold them there too.", "Er is calculated as trivalent, with its 4f electrons held in the core, so their moment and levels are left out. Its PAW file is pslibrary's, regenerated with an added f projector that was set by agreement with VASP.", "In our tests on oxides of divalent Mn or Ni, the gap in r²SCAN with a U was mostly too narrow, by up to 1.8 eV.", "With spin–orbit coupling a gap in r²SCAN+U is usually too narrow, so it needn't be nearer the real one than the gap without.", "The ground state's values with spin–orbit coupling are our DFT code's without it, plus the changes that VASP finds in r²SCAN+U, since our DFT code can't add it with our PAW files that hold 4f electrons in the core."], "caution": "Some of these results are doubtful; see the notes after them.", "structure": {"cell": {"a": 5.228, "c": 9.783}, "sites": [["Er", "2b", 0, 0, 0], ["Ni", "2c", "1/3", "2/3", 0.25], ["Np", "2d", "2/3", "1/3", 0.25], ["O", "12i", 0.0071, 0.3509, 0.6361]], "relaxed_in": "r²SCAN+U (U = 2.4 eV on Ni)", "starting_structure": "a calculated one from the Alexandria database"}, "values": {"magnetic_order_without_4f_moments": "antiferromagnetic", "kind_of_order_is_decided_in_this_method": false, "net_moment_without_4f_moments_μB_per_formula_unit": 0.0, "site_moments_without_4f_moments_μB": {"Ni": [1.66, -1.66], "O": [0.04, -0.04]}, "with_spin_orbit": {"sizes_of_spin_moments_without_4f_moments_μB": {"Ni": 1.68}}, "without_it_on_the_same_k_points": {"sizes_of_spin_moments_without_4f_moments_μB": {"Ni": 1.68}}, "list_of_orders": [{"order": "the ground state's order (spins opposed in none of the Ni–Ni pairs at 5.23 Å and all at 5.75 Å)", "energy_meV_per_magnetic_atom": -0.5}, {"order": "spins opposed in none of the Ni–Ni pairs at 5.23 Å and half at 5.75 Å", "energy_meV_per_magnetic_atom": -0.2}, {"order": "parallel spins", "energy_meV_per_magnetic_atom": 0}, {"order": "spins opposed in 2/3 of the Ni–Ni pairs at 5.23 Å and 2/3 at 5.75 Å", "energy_meV_per_magnetic_atom": 0.5}]}, "ground_state": {"method": "r²SCAN+U", "program": "our DFT code", "energy_above_hull_meV_per_atom": 40}, "notes_on_the_results": {"notes": ["By their coarse meshes of k-points, the list's energies can be several meV off.", "The magnetic order is undecided, since the lowest states are too close to rank with confidence. One of them has a net moment of 2.0 μB per formula unit, and the values are for another. Spins are parallel out to 5.23 Å, and opposed in all of the Ni–Ni pairs at 5.75 Å and in all at 7.77 Å. The spins form alternating (001) layers, 4.9 Å apart.", "This is the lowest state found from seven collinear starts. The list's distances and energies, per Ni, are from rougher runs with fewer k-points, on the structure relaxed from parallel spins. With the full k-points, and relaxed only where that promised a gain, this state lies 0.5 meV per Ni below parallel spins. Relaxing this order promised next to no gain, so its structure is the one to which the parallel start relaxed. The gap depends on the order: in r²SCAN+U and on the same k-points, another state, with a net moment of 2.0 μB per formula unit, has a gap that is 0.09 eV narrower. The list leaves out further states, from +0.5 up.", "The ground state's band edges weren't searched for again with spin–orbit coupling, so its gap with that may be too wide."]}}